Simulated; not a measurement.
{"formula": "La2MnPt4Sn3", "space_group": "P-4m2", "property": "Mössbauer parameters", "of": {"nucleus": "119Sn"}, "method": {"name": "r²SCAN", "program": "dft", "known_error": "In our tests its isomer shifts missed 27 measured ones by 0.12 mm/s on average, and its splittings were typically a quarter off, and too large for tin(II)."}, "notes": ["The parameters are for atoms at rest. Velocities are for the γ ray of 23.87 keV. The splitting has the sign of eQVzz, for the excited level's tabulated quadrupole moment Q of −132 mb (Stone, IAEA, INDC(NDS)-0833, 2021). A site's number counts its element's sites in the structure's order.", "The hyperfine field rests on the calculated magnetic order, leaves out its orbital and dipolar parts, and isn't given as a value. At Sb in Pd₂MnSb it was 15% too large (Phys. Rev. C 13, OSTI 7362589).", "The isomer shift is against CaSnO₃ or SnO₂, from the density at the nucleus by a straight line that is fitted to the measured shifts of 27 sites. How well it ranks similar crystals hasn't been tested.", "Spin–orbit coupling is left out, which can move the gradients at and beside Pt and Sn. In our tests it moved some heavy elements' by next to nothing, and Bi's in Bi₂Se₃ by over half.", "The gradients are those of the magnetic state, whose order, uneven filling of the orbitals or slight distortion can give a site a gradient or an asymmetry that the structure's symmetry forbids.", "The remaining notes are on the crystal's structure and ground state.", "r²SCAN can give a metal moments that are too large, or that the real one lacks, and can choose the wrong order."], "values": {"sites": {"Sn1": {"isomer_shift_mm_per_s": 1.51, "quadrupole_splitting_mm_per_s": -0.1, "Vzz_1e21_V_per_m2": 1.24, "asymmetry": 0, "Vzz_axis": "along c", "contact_hyperfine_field_T": null}, "Sn2": {"isomer_shift_mm_per_s": 1.56, "quadrupole_splitting_mm_per_s": 0.17, "Vzz_1e21_V_per_m2": -1.97, "asymmetry": 0.47, "Vzz_axis": "along c (towards a neighbouring Pt)", "contact_hyperfine_field_T": null}}, "mean_isomer_shift_mm_per_s": 1.54}, "structure": {"cell": {"a": 4.569, "c": 10.628}, "sites": [["La", "2g", 0, 0.5, 0.2532], ["Mn", "1a", 0, 0, 0], ["Pt", "1c", 0.5, 0.5, 0.5], ["Pt", "1d", 0, 0, 0.5], ["Pt", "2g", 0, 0.5, 0.8749], ["Sn", "1b", 0.5, 0.5, 0], ["Sn", "2g", 0, 0.5, 0.6298]], "relaxed_in": "r²SCAN", "starting_structure": "a calculated one from the Alexandria database"}, "ground_state": {"method": "r²SCAN", "program": "dft", "energy_above_hull_meV_per_atom": 59, "magnetic_order": "antiferromagnetic"}, "notes_on_the_results": {"notes": ["At Sn1 the calculation gives a contact hyperfine field of zero.", "At Sn2 the calculation gives a contact hyperfine field of zero.", "By Löwdin's projections, Sn1's valence shell holds 1.41 s and 3.16 p electrons, of which the p orbital along the axis of Vzz holds 1.00 electrons, and the two across it 1.08 each on average; Sn2's valence shell holds 1.39 s and 2.90 p electrons, of which the p orbital along the axis of Vzz holds 0.95 electrons, and the two across it 0.97 each on average. These counts move charge from anions to cations, so they compare only between sites with like neighbours, and to about 0.03 electron. In our tests an imbalance of under 0.2 electron followed the gradient poorly. In a few test crystals an s electron was worth about +3.6 mm/s of shift, and a p electron −0.4."]}, "run_times": {"this_property": ["r²SCAN single point with electric field gradients, 2 runs (20 atoms, spin-polarised): 81 s (192 k-points) and 2.1 min (392 k-points) on 16 vCPUs (Intel Xeon).", "r²SCAN single point (20 atoms, 192 k-points, spin-polarised): 2.0 min on 16 vCPUs (Intel Xeon).", "Together these used 88 vCPU-minutes."]}}